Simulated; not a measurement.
{"molecule": "TiF2(OH)", "what": "How difluoro(hydroxo)titanium ionises, takes up an electron and breaks into ions, in the gas", "formula": "HF2OTi", "ligands": {"OH": "hydroxo"}, "about": "Each species is calculated as one molecule in vacuum, in its lowest form found. Molecules are chosen to fill series, and some have never been made.", "series": ["The ions of MF2(OH), in the gas", "The ions of Ti(OH)X2, in the gas", "The ions of TiF2X, in the gas", "The ions of TiFₙ(OH), in the gas", "The ions of TiF₃₋ₙ(OH)ₙ, in the gas", "The ions of TiF2(OH)ₙ, in the gas", "Ions by the loss of F from MF2(OH), in the gas", "Ions by the loss of X from Ti(OH)X2, in the gas", "Ions by the loss of F from TiF2X, in the gas", "Ions by the loss of F from TiFₙ(OH), in the gas", "Ions by the loss of F from TiF₃₋ₙ(OH)ₙ, in the gas", "Ions by the loss of F from TiF2(OH)ₙ, in the gas", "Ions by the loss of OH from MF2(OH), in the gas", "Ions by the loss of OH from Ti(OH)X2, in the gas", "Ions by the loss of X from TiF2X, in the gas", "Ions by the loss of OH from TiFₙ(OH), in the gas", "Ions by the loss of OH from TiF₃₋ₙ(OH)ₙ, in the gas"], "method": {"program": "PySCF 2.15.1, with density fitting. Our own code converges most of its orbitals, by direct minimisation, moves the atoms, and does some of its sums in a faster order.", "structures": "Relaxed in ωB97X-D3(BJ) and def2-TZVP (def2-SVP on C and H past 12 atoms), with core potentials beyond Kr, and with diffuse s and p functions for an anion. Differences of its forces gave the harmonic vibrations. Hirshfeld's charges and spins rest on spherical, spin-restricted Hartree–Fock atoms in their ground configurations, with fractional fillings.", "search": "A neutral's shapes, conformers and spins were searched with the learned potential OrbMol-v2, and then with DFT. Each ion was relaxed in its likely spins, first in def2-SVP, from the neutral's structure, from forms that the potential proposed and, with up to 8 atoms, from stretched and bent ones. It's the lowest form that any start reached, even if its bonds changed. Other isomers weren't searched for, and may lie lower.", "energies": "Differences of single points on those structures, with all electrons and scalar relativity (X2C), in x2c-TZVPPall with diffuse s, p and d functions (on H, x2c-TZVPall with a diffuse s). Each electronic state is the lowest found in ωB97X-D3(BJ), and the other methods start from it. Open shells are unrestricted, and so is a singlet where that was found to lower it. The main method is ωB97M-V, whose VV10 term is added after convergence, and B2GP-PLYP is a double hybrid. Each species has the spin that is lowest in ωB97M-V, unless all three other functionals put another lower. PBE0, and r²SCAN more so, tend to spread a hole or an extra electron too widely, which makes such ions too stable. An anion counts only if it holds its electron, in ωB97M-V and at its own structure, since the energy of one that doesn't depends on the basis.", "CCSD(T)": "On BHandHLYP's determinant of the same state, in x2c-QZVPPall with diffuse s to f functions (on H, x2c-TZVPPall with diffuse s and p). The empty orbitals are cut to the natural ones with fillings over about 10⁻⁴, and MP2 adds the rest. The valence is correlated, with the outer core of groups 1 to 12 and the filled d shell of groups 13 and 14. It isn't extrapolated to a complete basis.", "shared_terms": "Every method's value includes the same spin–orbit shift, from two-component X2C with Boettger's screening, in a split-valence basis, with 30% exact and 70% non-collinear Slater exchange, whose spin part is scaled where a transition metal's spin would otherwise change. In tests that scaling itself lowered a state by up to 0.14 eV (2% of an ionisation energy), and which states had it isn't recorded. The shift can also miss much of a degenerate level's lowering, which matters most in small radicals of heavy metals. Adiabatic values and thresholds are for 0 K, with the same unscaled zero-point energies. Vertical ones have none. An affinity is positive where the anion lies below the neutral.", "neutrals_whose_search_was_refined_in_PBE0-D3(BJ)_in_dft": ["TiF2(OH)", "TiF2", "OH"]}, "checks_against_measurements": ["On 24 measured vertical ionisation energies of transition metals' compounds (d⁰ and d¹⁰ halides and oxides, metallocenes and two carbonyls), ωB97M-V is off by a mean of 0.22 eV (2.3%), which passes the limit of 5% that was set beforehand, as do its trends. It had no case like this one, so this counts as unchecked.", "On 23 measured adiabatic ionisation energies of transition metals' compounds (small oxides, carbonyls, Cp compounds and three monofluorides), ωB97M-V is off by a mean of 0.22 eV (2.9%), which passes the limit of 5% that was set beforehand, as do its trends. It had no case like this one, so this counts as unchecked.", "On 36 measured adiabatic electron affinities of transition metals' compounds (mostly oxides and carbonyls, with only two halides), ωB97M-V is off by a mean of 0.20 eV (9.8%), which passes the limit of 12% that was set beforehand, as do its trends. It had no case like this one, so this counts as unchecked.", "On 14 measured vertical detachment energies (two thirds of them of metal halides' closed-shell anions), ωB97M-V is off by a mean of 0.13 eV (2.7%), but that is too few to judge. It gave no value for 1 more. Its mean signed error is -2.0%, and its largest is 0.22 eV. Its differences between related molecules are 17% off, and 5 of the 5 that are clearly not zero have the right sign. The other methods' mean errors are PBE0-D3(BJ) 11.1% on 14, r²SCAN-D4 15.0% on 14, B2GP-PLYP-D3(BJ) 5.4% on 14, CCSD(T) 1.2% on 14.", "On 16 measured thresholds of dissociative ionisation (of halomethanes, three hydrides and three carbonyls), ωB97M-V is off by a mean of 0.25 eV (2.1%), which passes the limit of 3% that was set beforehand, as do its trends. It had no case like this one, so this counts as unchecked.", "Vertical affinities and the other thresholds have no check of their own."], "check_of_the_search": "120 of these molecules, of up to 25 atoms, were drawn at random and calculated again from other starts, with twice the search. Of 63 main-group ones, 59 kept their ionisation energies and adiabatic affinity within 0.05 eV (about 0.5% of an ionisation energy), and in 1 a value changed by over 0.2 eV or only one search found the ion. Of 57 with a transition metal, 54 kept their ionisation energies and adiabatic affinity within 0.05 eV (about 0.5% of an ionisation energy), and in none a value changed by over 0.2 eV or only one search found the ion.", "check_in_a_second_code": "Psi4 1.11 repeated ωB97M-V's single points for 56 small molecules drawn at random, from its own first guess and with no search for the electronic state. Of 99 adiabatic ionisation energies and affinities, 88 agree within 0.02 eV (about 0.2% of an ionisation energy, or 1% of an affinity), and 9 differ by over 0.1 eV. In 8 of those Psi4's total energies are the higher, as they would be if it stopped in a higher state. The median difference is 0.3 meV. ", "doubts": ["Some of these results are doubtful; see the notes after them."], "ionisation": {"vertical_ionisation_energy": {"eV": {"ωB97M-V": 9.09, "PBE0-D3(BJ)": 9.01, "r²SCAN-D4": 8.66, "B2GP-PLYP-D3(BJ)": 8.89, "CCSD(T)": 8.96}, "agreement": "They agree on its sign, and span 0.43 eV (5% of ωB97M-V's).", "of_which_eV": {"spin–orbit": 0.0}}, "adiabatic_ionisation_energy": {"eV": {"ωB97M-V": 8.72, "PBE0-D3(BJ)": 8.61, "r²SCAN-D4": 8.32, "B2GP-PLYP-D3(BJ)": 8.58, "CCSD(T)": 8.64}, "agreement": "They agree on its sign, and span 0.40 eV (5% of ωB97M-V's).", "of_which_eV": {"zero-point": 0.03, "spin–orbit": 0.0}}, "the_ion's_relaxation_from_the_neutral's_structure_in_ωB97M-V_eV": -0.4, "the_orbital_that_is_emptied_in_ωB97M-V": {"percent_on": {"Ti 3d": 75, "Ti 4s": 16, "beyond the free atoms' filled and partly filled shells": 6}, "rms_radius_Å": 1.1, "without_that_electron_it_is_a": "singlet"}}, "attachment": {"vertical_electron_affinity": {"eV": {"ωB97M-V": 0.52, "PBE0-D3(BJ)": 0.38, "r²SCAN-D4": 0.39, "B2GP-PLYP-D3(BJ)": 0.48, "CCSD(T)": 0.6}, "agreement": "They agree on its sign, and span 0.22 eV (42% of ωB97M-V's).", "of_which_eV": {"spin–orbit": 0.0}}, "adiabatic_electron_affinity": {"eV": {"ωB97M-V": 0.7, "PBE0-D3(BJ)": 0.56, "r²SCAN-D4": 0.58, "B2GP-PLYP-D3(BJ)": 0.58, "CCSD(T)": 0.65}, "agreement": "They agree on its sign, and span 0.14 eV (20% of ωB97M-V's).", "of_which_eV": {"zero-point": 0.03, "spin–orbit": 0.0}}, "anion's_vertical_detachment_energy": {"eV": {"ωB97M-V": 1.08, "PBE0-D3(BJ)": 0.96, "r²SCAN-D4": 0.95, "B2GP-PLYP-D3(BJ)": 0.97, "CCSD(T)": 1.06}, "agreement": "They agree on its sign, and span 0.13 eV (12% of ωB97M-V's).", "of_which_eV": {"spin–orbit": 0.0}}, "the_ion's_relaxation_from_the_neutral's_structure_in_ωB97M-V_eV": -0.14, "the_extra_electron's_orbital_in_the_relaxed_anion_in_ωB97M-V": {"percent_on": {"Ti 3d": 65, "Ti 4s": 31}, "rms_radius_Å": 1.7, "without_that_electron_it_is_a": "doublet"}}, "breaking": {"a_threshold_is": "The least energy that an electron has to bring, for two parts at rest in their lowest forms. An ion can appear later than that, since no barrier or rate of breaking is calculated, and attachment happens only at the molecule's resonances, which aren't calculated either. A negative threshold means that the step gives out energy. To break a bond into neutrals or an ion pair, an electron usually has to excite the molecule first, which can take several eV more than the energy given. Only the breaks that are listed were calculated, and another, such as one within a ligand or the loss of H2 or HX, may need less.", "breaks": [{"parts": [{"species": "TiF(OH)", "name": "fluoro(hydroxo)titanium", "spins": {"TiF(OH)": "triplet", "TiF(OH)⁺": "doublet", "TiF(OH)⁻": "doublet"}, "in_ωB97M-V_eV": {"adiabatic ionisation energy": 7.25, "adiabatic electron affinity": 0.77}}, {"species": "F", "name": "fluorine atom", "spins": {"F": "doublet", "F⁺": "triplet", "F⁻": "singlet"}, "in_ωB97M-V_eV": {"adiabatic ionisation energy": 17.43, "adiabatic electron affinity": 3.34}}], "thresholds": [{"bond dissociation energy at 0 K": "TiF2(OH) → TiF(OH) + F", "eV": {"ωB97M-V": 6.32, "PBE0-D3(BJ)": 6.23, "r²SCAN-D4": 6.47, "B2GP-PLYP-D3(BJ)": 6.32, "CCSD(T)": 6.49}, "agreement": "They agree on its sign, and span 0.26 eV (4% of ωB97M-V's).", "of_which_eV": {"zero-point": -0.05, "spin–orbit": 0.0}}, {"dissociative ionisation": "e⁻ + TiF2(OH) → TiF(OH)⁺ + F + 2 e⁻", "eV": {"ωB97M-V": 13.58, "PBE0-D3(BJ)": 13.53, "r²SCAN-D4": 13.76, "B2GP-PLYP-D3(BJ)": 13.63, "CCSD(T)": 13.8}, "agreement": "They agree on its sign, and span 0.27 eV (2% of ωB97M-V's).", "of_which_eV": {"zero-point": -0.03, "spin–orbit": 0.0}, "dissociation_energy_of_TiF2(OH)⁺_into_these_in_ωB97M-V_eV": 4.86}, {"dissociative ionisation": "e⁻ + TiF2(OH) → TiF(OH) + F⁺ + 2 e⁻", "eV": {"ωB97M-V": 23.75, "PBE0-D3(BJ)": 23.66, "r²SCAN-D4": 23.99, "B2GP-PLYP-D3(BJ)": 23.69, "CCSD(T)": 23.81}, "agreement": "They agree on its sign, and span 0.33 eV (1% of ωB97M-V's).", "of_which_eV": {"zero-point": -0.05, "spin–orbit": 0.0}, "dissociation_energy_of_TiF2(OH)⁺_into_these_in_ωB97M-V_eV": 15.03}, {"dissociative attachment": "e⁻ + TiF2(OH) → TiF(OH)⁻ + F", "eV": {"ωB97M-V": 5.56, "PBE0-D3(BJ)": 5.67, "r²SCAN-D4": 5.94, "B2GP-PLYP-D3(BJ)": 5.69, "CCSD(T)": 5.69}, "agreement": "They agree on its sign, and span 0.38 eV (7% of ωB97M-V's).", "of_which_eV": {"zero-point": -0.08, "spin–orbit": 0.0}, "dissociation_energy_of_TiF2(OH)⁻_into_these_in_ωB97M-V_eV": 6.26}, {"dissociative attachment": "e⁻ + TiF2(OH) → TiF(OH) + F⁻", "eV": {"ωB97M-V": 2.99, "PBE0-D3(BJ)": 3.01, "r²SCAN-D4": 3.18, "B2GP-PLYP-D3(BJ)": 2.97, "CCSD(T)": 3.14}, "agreement": "They agree on its sign, and span 0.21 eV (7% of ωB97M-V's).", "of_which_eV": {"zero-point": -0.05, "spin–orbit": 0.0}, "dissociation_energy_of_TiF2(OH)⁻_into_these_in_ωB97M-V_eV": 3.69}, {"ion pair": "e⁻ + TiF2(OH) → TiF(OH)⁺ + F⁻ + e⁻", "eV": {"ωB97M-V": 10.24, "PBE0-D3(BJ)": 10.31, "r²SCAN-D4": 10.48, "B2GP-PLYP-D3(BJ)": 10.27, "CCSD(T)": 10.45}, "agreement": "They agree on its sign, and span 0.24 eV (2% of ωB97M-V's).", "of_which_eV": {"zero-point": -0.03, "spin–orbit": 0.0}}]}, {"parts": [{"species": "TiF2", "name": "titanium difluoride", "spins": {"TiF2": "triplet", "TiF2⁺": "doublet", "TiF2⁻": "doublet"}, "in_ωB97M-V_eV": {"adiabatic ionisation energy": 7.85, "adiabatic electron affinity": 1.07}}, {"species": "OH", "name": "hydroxyl radical", "spins": {"OH": "doublet", "OH⁺": "triplet", "OH⁻": "singlet"}, "in_ωB97M-V_eV": {"adiabatic ionisation energy": 12.98, "adiabatic electron affinity": 1.7}}], "thresholds": [{"bond dissociation energy at 0 K": "TiF2(OH) → TiF2 + OH", "eV": {"ωB97M-V": 5.13, "PBE0-D3(BJ)": 5.05, "r²SCAN-D4": 5.19, "B2GP-PLYP-D3(BJ)": 5.18, "CCSD(T)": 5.36}, "agreement": "They agree on its sign, and span 0.31 eV (6% of ωB97M-V's).", "of_which_eV": {"zero-point": -0.12, "spin–orbit": 0.0}}, {"dissociative ionisation": "e⁻ + TiF2(OH) → TiF2⁺ + OH + 2 e⁻", "eV": {"ωB97M-V": 12.97, "PBE0-D3(BJ)": 12.94, "r²SCAN-D4": 13.06, "B2GP-PLYP-D3(BJ)": 13.07, "CCSD(T)": 13.23}, "agreement": "They agree on its sign, and span 0.29 eV (2% of ωB97M-V's).", "of_which_eV": {"zero-point": -0.1, "spin–orbit": 0.0}, "dissociation_energy_of_TiF2(OH)⁺_into_these_in_ωB97M-V_eV": 4.25}, {"dissociative ionisation": "e⁻ + TiF2(OH) → TiF2 + OH⁺ + 2 e⁻", "eV": {"ωB97M-V": 18.1, "PBE0-D3(BJ)": 18.01, "r²SCAN-D4": 18.19, "B2GP-PLYP-D3(BJ)": 18.11, "CCSD(T)": 18.28}, "agreement": "They agree on its sign, and span 0.27 eV (1% of ωB97M-V's).", "of_which_eV": {"zero-point": -0.16, "spin–orbit": 0.0}, "dissociation_energy_of_TiF2(OH)⁺_into_these_in_ωB97M-V_eV": 9.38}, {"dissociative attachment": "e⁻ + TiF2(OH) → TiF2⁻ + OH", "eV": {"ωB97M-V": 4.06, "PBE0-D3(BJ)": 4.21, "r²SCAN-D4": 4.36, "B2GP-PLYP-D3(BJ)": 4.19, "CCSD(T)": 4.25}, "agreement": "They agree on its sign, and span 0.30 eV (7% of ωB97M-V's).", "of_which_eV": {"zero-point": -0.14, "spin–orbit": 0.0}, "dissociation_energy_of_TiF2(OH)⁻_into_these_in_ωB97M-V_eV": 4.76}, {"dissociative attachment": "e⁻ + TiF2(OH) → TiF2 + OH⁻", "eV": {"ωB97M-V": 3.42, "PBE0-D3(BJ)": 3.47, "r²SCAN-D4": 3.58, "B2GP-PLYP-D3(BJ)": 3.44, "CCSD(T)": 3.58}, "agreement": "They agree on its sign, and span 0.16 eV (5% of ωB97M-V's).", "of_which_eV": {"zero-point": -0.12, "spin–orbit": 0.0}, "dissociation_energy_of_TiF2(OH)⁻_into_these_in_ωB97M-V_eV": 4.12}, {"ion pair": "e⁻ + TiF2(OH) → TiF2⁺ + OH⁻ + e⁻", "eV": {"ωB97M-V": 11.27, "PBE0-D3(BJ)": 11.37, "r²SCAN-D4": 11.45, "B2GP-PLYP-D3(BJ)": 11.33, "CCSD(T)": 11.45}, "agreement": "They agree on its sign, and span 0.18 eV (2% of ωB97M-V's).", "of_which_eV": {"zero-point": -0.1, "spin–orbit": 0.0}}]}], "notes": ["In ωB97M-V the lowest dissociative ionisation here is e⁻ + TiF2(OH) → TiF2⁺ + OH + 2 e⁻, at 12.97 eV. It's the lowest in the other methods too.", "In ωB97M-V the lowest dissociative attachment here is e⁻ + TiF2(OH) → TiF(OH) + F⁻, at 2.99 eV. It's the lowest in the other methods too."]}, "structures": [{"species": "TiF2(OH)", "spin": "doublet", "⟨S²⟩_in_ωB97M-V": 0.75, "in_ωB97X-D3(BJ)": {"parts": [{"part": "Ti", "count": 1, "Hirshfeld_charge_e": 0.72, "Hirshfeld_spin": 0.99}, {"part": "F", "count": 2, "distances_Å": {"Ti–F": 1.789}, "Hirshfeld_charge_e": -0.27, "Hirshfeld_spin": 0.0}, {"part": "OH", "count": 1, "distances_Å": {"Ti–O": 1.782}, "Hirshfeld_charge_e": -0.17, "Hirshfeld_spin": 0.01}], "angles_degrees": {"F–Ti–F": [120], "F–Ti–O": [120]}, "zero_point_energy_eV": 0.445, "harmonic_wavenumbers_cm⁻¹": "107 134 176 181 363 661 747 810 4002", "atoms_Å": "Ti 0.000 0.000 0.000; F -1.364 0.894 -0.733; F 0.033 -0.287 1.765; O 1.321 -0.615 -1.026; H 2.022 -0.954 -1.576"}}, {"species": "TiF2(OH)⁺", "spin": "singlet", "spins_relaxed": ["singlet", "triplet"], "starts_relaxed": {"by the learned potential": 26, "by DFT": 8}, "in_ωB97X-D3(BJ)": {"parts": [{"part": "Ti", "count": 1, "Hirshfeld_charge_e": 1.22}, {"part": "F", "count": 2, "distances_Å": {"Ti–F": 1.705}, "Hirshfeld_charge_e": -0.13}, {"part": "OH", "count": 1, "distances_Å": {"Ti–O": 1.697}, "Hirshfeld_charge_e": 0.04}], "angles_degrees": {"F–Ti–F": [115], "F–Ti–O": [114]}, "zero_point_energy_eV": 0.476, "harmonic_wavenumbers_cm⁻¹": "124 155 212 222 490 820 889 965 3799", "atoms_Å": "Ti 0.000 0.000 0.000; F -1.505 0.313 -0.736; F -0.103 -0.706 1.549; O 1.116 -0.758 -1.029; H 1.624 -1.357 -1.596"}}, {"species": "TiF2(OH)⁻", "spin": "singlet", "⟨S²⟩_in_ωB97M-V": 0.03, "spins_relaxed": ["singlet", "triplet"], "electronic_energies_of_other_low_spins_over_this_one_eV": {"triplet": {"ωB97M-V": 0.15, "PBE0-D3(BJ)": -0.01, "r²SCAN-D4": 0.12, "B2GP-PLYP-D3(BJ)": 0.07}}, "starts_relaxed": {"by the learned potential": 44, "by DFT": 14}, "in_ωB97X-D3(BJ)": {"parts": [{"part": "Ti", "count": 1, "Hirshfeld_charge_e": 0.08}, {"part": "F", "count": 2, "distances_Å": {"Ti–F": 1.855}, "Hirshfeld_charge_e": -0.36}, {"part": "OH", "count": 1, "distances_Å": {"Ti–O": 1.899}, "Hirshfeld_charge_e": -0.35}], "angles_degrees": {"F–Ti–F": [122], "F–Ti–O": [119]}, "zero_point_energy_eV": 0.413, "harmonic_wavenumbers_cm⁻¹": "123 150 159 258 364 506 618 631 3855", "atoms_Å": "Ti 0.000 0.000 0.000; F -1.330 1.207 -0.463; F 0.034 -0.815 1.665; O 1.278 -0.514 -1.308; H 2.079 0.018 -1.319"}}], "notes_on_the_results": {"doubts": ["CCSD(T) is unsure, since its triples move it by 0.63 eV for the vertical ionisation energy.", "In the reference determinant of CCSD(T), TiF2(OH)⁻ is a mixture of spins (⟨S²⟩ is 0.56, against 0.00 for a pure singlet), which makes CCSD(T) less sure.", "In the reference determinant of B2GP-PLYP-D3(BJ), TiF(OH)⁻ is a mixture of spins (⟨S²⟩ is 1.01, against 0.75 for a pure doublet), which makes B2GP-PLYP-D3(BJ) less sure."]}, "run_times": ["ωB97X-D3(BJ) relaxations of a neutral species, with its vibrations, and its single points in four functionals and with spin–orbit coupling, and its ions at that structure, its Hartree–Fock orbitals and its dipole in small fields, in PySCF, 5 runs (1 to 5 atoms): 14 to 471 s each on 4 vCPUs (AMD EPYC).", "CCSD(T) in a quadruple-zeta basis, in PySCF, 6 runs (5 atoms): 60 to 462 s each on 16 vCPUs (AMD EPYC, Intel Xeon).", "search over the ions' shapes, conformers and spins, with the learned potential OrbMol-v2, 3 runs (3 to 5 atoms): 17 to 27 s each on 4 vCPUs (AMD EPYC).", "ωB97X-D3(BJ) relaxations of a cation, with its vibrations, and its single points in four functionals and with spin–orbit coupling, in PySCF, 5 runs (1 to 5 atoms): 10 to 207 s each on 4 vCPUs (AMD EPYC).", "ωB97X-D3(BJ) relaxations of an anion, with its vibrations, and its single points in four functionals and with spin–orbit coupling, in PySCF, 5 runs (1 to 5 atoms): 13 to 788 s each on 4 vCPUs (AMD EPYC).", "search over shapes, conformers and spins, with the learned potential OrbMol-v2 (4 atoms): 24 s on 4 vCPUs (AMD EPYC).", "CCSD(T) in a quadruple-zeta basis, in PySCF, 6 runs (3 to 4 atoms): 83 to 602 s each on 8 vCPUs (AMD EPYC, Intel Xeon).", "CCSD(T) in a quadruple-zeta basis, in PySCF, 6 runs (1 to 2 atoms): 7 to 8 s each on 4 vCPUs (AMD EPYC).", "a repeat of two charges' ωB97M-V single points, for the orbital between them, in PySCF (5 atoms): 84 s on 4 vCPUs (Intel Xeon)."]}